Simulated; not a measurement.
{"formula": "Li4Sn3O8", "space_group": "R-3m", "property": "orbital make-up of the electronic states", "method": {"name": "r²SCAN, with Löwdin's projections of the states", "program": "our DFT code", "known_error": "In our tests on 61 crystals, our DFT code and VASP agreed within 0.05 eV on a centre and 1 point on a share nine times in ten, but another choice of orbitals often changes a share by 10 to 60% of itself, and typically moves a centre by 0.1 eV, or by 0.3 for an early metal's d and 0.7 for a metal's p."}, "notes": ["Our DFT code projects the states on free atoms' orbitals, made orthogonal by Löwdin's method, and our own script averages over energy, so counts and shares are approximate.", "A shell's centre is the mean energy of the middle 80% of its filled states, over all its element's atoms, and its marks are the means around their 10% and 90% points. Its count includes its share of the bonds, so a formally empty shell has one too.", "What a shell has below the lowest energy that is counted, as in the 2s bands of N, O and F, is left out, so its count can be short.", "Energies are from the valence-band top, and states are counted down to −12 eV, or −17 for Sn 5s. A shell may have gaps between its marks, so its centre is a mean and needn't be a level. Weight in a distant band can pull a mark far out, and the centre too.", "The shares of the highest filled and the lowest empty state are means over any states that are degenerate with them. Those within 0.3 eV can differ, since a flatter band nearby can outweigh that state.", "These states are calculated without spin–orbit coupling, which would split Sn 5p.", "The remaining notes are on the crystal's structure and ground state.", "The gap in r²SCAN is typically 20 to 30% too narrow, by our tests."], "caution": "Some of these results are doubtful; see the notes after them.", "values": {"filled_shells": {"Sn 5s": {"electrons_per_atom": 0.7, "centre_eV": -5.84, "lower_mark_eV": -8.2, "upper_mark_eV": -4.8}, "Sn 5p": {"electrons_per_atom": 0.9, "centre_eV": -3.32, "lower_mark_eV": -4.4, "upper_mark_eV": -1.9}, "O 2p": {"electrons_per_atom": 5.1, "centre_eV": -1.83, "lower_mark_eV": -4.8, "upper_mark_eV": -0.3}}, "shares_within_0.3_eV_of_the_valence_band_top_percent": {"O 2p": 98, "the rest": 2}, "shares_within_0.3_eV_of_the_conduction_band_bottom_percent": {"Sn 5s": 25, "O 2p": 19, "the rest": 56}, "shares_of_the_highest_filled_state_percent": {"O 2p": 99, "the rest": 1}, "shares_of_the_lowest_empty_state_percent": {"Sn 5s": 24, "O 2p": 16, "the rest": 60}}, "structure": {"cell": {"a": 6.171, "c": 15.474}, "sites": [["Li", "3a", 0, 0, 0], ["Li", "3b", 0, 0, 0.5], ["Li", "6c", 0, 0, 0.3602], ["Sn", "9d", 0.5, 0, 0.5], ["O", "6c", 0, 0, 0.2389], ["O", "18h", 0.1602, 0.8398, 0.0954]], "relaxed_in": "r²SCAN", "starting_structure": "a calculated one, made by putting other elements into a structure from the Materials Project or the Crystallography Open Database and relaxing it with the learned potential PET-OMat"}, "ground_state": {"method": "r²SCAN", "program": "our DFT code", "energy_above_hull_meV_per_atom": 56, "magnetic_order": "none"}, "notes_on_the_results": {"notes": ["The rest of the states lies in shells that aren't named, such as most elements' outer s, or in no orbital, as between the atoms. At the conduction-band bottom it is so large that the named shells are a poor description. Most metals' empty p shells aren't projected on, so their neighbours' counts and shares take in part of that weight."]}, "run_times": {"this_property": ["Our DFT code, r²SCAN single point with density of states (15 atoms, 5×5×5 k-mesh, 11×11×11 k-mesh for the density of states): 14 s on 16 vCPUs (Intel Xeon)."]}}